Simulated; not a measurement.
{"material": "anatase TiO₂ with 1 Sc for Ti and 1 P for Ti in 8 formula units, in the lowest arrangement found, stress-free", "wanted": "its permittivity, soft modes and gap, as a capacitor's dielectric", "series": ["anatase TiO₂ with 1 M for Ti and 1 P for Ti in 8 formula units, in the lowest arrangement found, stress-free: M changes", "anatase TiO₂ with 1 Sc for Ti in 8 formula units, made neutral, in the lowest arrangement found, stress-free: what makes it neutral changes", "anatase TiO₂ with 1 Sc for Ti and 1 M for Ti in 8 formula units, in the lowest arrangement found, stress-free: M changes", "anatase TiO₂ with n times 1 Sc for Ti and 1 P for Ti, in the lowest arrangement found, stress-free: the share changes"], "method": "Plane-wave PAW DFT in VASP 6.6.1 (a patched build, r10), at 0 K and without spin, in a neutral periodic cell, Ti₆ScPO₁₆. It has a cutoff of 600 eV, mostly the GW potentials, a correction for Pulay stress, and 8 k-points, moved a quarter of a step off Γ. The learned potential PET-MAD relaxed all 3 distinct arrangements of the added and missing atoms. It then searched for distortions from 40 shaken starts, and PBEsol relaxed its lowest 2 minima and went on from the lowest. As the cell repeats, its added Sc and P atoms form endless sheets of sites under 4 Å apart. Each functional relaxed the atoms and the lattice itself, and went on downhill wherever a vibration at Γ was unstable, alone or with a strain, whose stiffness was taken from the learned potential. So only distortions with this cell's period were tried. Force constants are by central differences: along all 69 directions in PBEsol, and along the soft and polar ones (14 in r²SCAN+rVV10 and 17 in the LDA) in the others, with PBEsol's between the rest. Optical permittivities and Born charges are by perturbation theory, which VASP doesn't have for meta-GGAs. So each permittivity that is labelled r²SCAN+rVV10 has that functional's structure and forces, but PBEsol's optical part and Born charges on that structure. For fields of 1 MV/cm, the atoms are relaxed at fixed strain under the field's forces on their zero-field Born charges, with the symmetry that the field leaves. Gaps are on a finer mesh through Γ. A hybrid's is for the r²SCAN+rVV10 structure, as PBEsol's gap there plus the hybrid's change from it on a coarse mesh. The dielectric-dependent hybrid is PBE0 with its share of exact exchange set to 1 over PBEsol's mean optical permittivity there.", "definitions": "Permittivities are relative and at fixed strain, for one domain with classical ions at 0 K, and have no part from moving walls, hopping defects or carriers. a, b and c are the conventional axes of the ideal anatase structure, as this cell deforms them. Where it shears them, values along a, b and c are along the three perpendicular directions that lie nearest to them. A mean is a third of the trace. A numerical range is for every force constant being 0.1 eV/Å² stiffer or softer, and a permittivity is given as over a value where a direction that carries a dipole is too flat to resolve. The permittivity between two fields is the change in electric displacement over the change in field, each applied to the relaxed cell. An axis's soft mode is the lowest transverse vibration that gives at least a tenth of the ions' permittivity along it, or else the one that gives most. Where several give about a tenth, a slight change in the forces can change which that is. A negative frequency is an imaginary one. A polar distortion is one that allows a polarisation which the ions on their ideal sites wouldn't, and may be only a dopant's off-centring. Shifts are from the nearest ideal sites, less the anions' mean shift. Their polarisation has no part from the electrons, and includes that of the atoms that move around a dopant or vacancy, which isn't ferroelectricity. Space groups hold within 0.012 Å, and coordinations are Hoppe's effective ones. A cell's framework is the bonds of the cations on Ti's sites, up to 1.3 times each one's mean length. The cell counts as its phase while it keeps most of the ideal framework's bonds, gains few others, and keeps roughly its shape, so it may be tilted, distorted, or rebuilt around a dopant.", "known_errors": ["Against measurements, where the first method is judged by marks that were set beforehand. In these checks alone, a cell with any polar distortion counts as having a 1/ε of 0, since none of the measured crystals is ferroelectric.", "1/ε of rutile, anatase, SnO₂ and GeO₂ at room temperature, in r²SCAN+rVV10, PBEsol and the LDA: 7 values are off by a mean 27%, 31% and 21%, or with signs −23%, −31% and −19% (mark 20%). That misses.", "1/ε of rutile, titanates and BaZrO₃ under 50 K, in r²SCAN+rVV10, PBEsol and the LDA: 6 values are off by a mean 32%, 49% and 31%, or with signs −27%, −49% and −2.7% (mark 20%). That misses.", "1/ε between undoped oxides or their axes, in r²SCAN+rVV10, PBEsol and the LDA: 20 changes are off by 23%, 24% and 26% of their mean size (mark 50%); the sign is right in 20, 20 and 20 of 20 (mark 80%). That passes. Scored again afterwards, with each polar cell's own permittivity: 20 changes are off by 24%, 26% and 26% of their mean size; the sign is right in 20, 19 and 20 of 20.", "1/ε with doping or alloying, in rutile, perovskites and MgO, where Al in rutile has only a sign, in r²SCAN+rVV10, PBEsol and the LDA: 7 changes are off by 132%, 122% and 136% of their mean size (mark 50%); the sign is right in 8, 5 and 7 of 10 (mark 80%). That misses. Scored again afterwards, with each polar cell's own permittivity: 7 changes are off by 62%, 72% and 63% of their mean size; the sign is right in 8, 6 and 7 of 10.", "SrTiO₃'s permittivity between ±1 MV/cm at room temperature, from a fit that is probably extrapolated, and which of two directions in rutile a field lowers more, in r²SCAN+rVV10, PBEsol and the LDA: 1 value is off by 39%, 54% and 17%, or with signs 39%, 54% and 17% (mark 30%); the sign is right in 1, 1 and 1 of 1 (mark 100%). That misses.", "Undoped oxides' soft modes at room temperature, in r²SCAN+rVV10, PBEsol and the LDA: 11 values are off by a mean 17%, 27% and 15%, or with signs −14%, −27% and −9% (mark 15%). That misses.", "Undoped oxides' lattice constants at room temperature, in r²SCAN+rVV10, PBEsol and the LDA: 12 values are off by a mean 0.2%, 0.3% and 1.2%, or with signs −0.2%, −0.3% and −1.2% (mark 0.5%). That passes.", "Undoped oxides' optical permittivity, which for the first method is PBEsol's on its structure, in r²SCAN+rVV10, PBEsol and the LDA: 7 values are off by a mean 15%, 16% and 15%, or with signs 15%, 16% and 15% (mark 10%). That misses.", "Undoped oxides' gaps, mostly optical ones, in HSE06, the dielectric-dependent hybrid, r²SCAN+rVV10, PBEsol and the LDA: 18 values are off by a mean 8%, 6%, 29%, 42% and 40%, or with signs −2.6%, 3.0%, −29%, −42% and −40% (mark 10%); 11 changes are off by 38%, 20%, 38%, 48% and 43% of their mean size (mark 50%); the sign is right in 10, 11, 10, 9 and 10 of 11 (mark 80%). That passes.", "A ferroelectric cell's permittivity is that of one frozen domain. So a dopant or strain that makes it more polar can lower it here, and yet raise it at room temperature, by bringing the Curie point nearer. No such permittivity has a check against measurements.", "A finer k-mesh moved a soft mode's force constant by up to 0.1 eV/Å² in rutile, anatase and SrTiO₃, which is about 3% of a permittivity of 100, and 30% of one of 1,000. Equivalent axes can differ by as much. Four cases were repeated whole on finer meshes, which moved their gaps by under 1%.", "In the first 63 repeats in Quantum ESPRESSO, with other potentials, PBEsol's 1/ε differed by a median 3%. Soft crystals differed more: KTaO₃'s permittivity was about 330 here and 2,500 there, and BaO's 109 and 75.", "A doped cell is one arrangement, and not an average over them. So the arrangement, and the cell's shape, can decide the sign of a change, and of a trend with the share.", "The learned potential slightly favours polar forms. Of the first 135 cells that were searched again from another seed, two ended lower, by 1 and 4 meV per formula unit. "], "doubts": ["Some of these results are doubtful; see the notes after them."], "static_permittivity_along_a_b_c": {"r²SCAN+rVV10": [36.9, 32.5, 19.2], "PBEsol": [39.5, 34.1, 20.2], "LDA": [31.5, 28.4, 18.8]}, "mean_static_permittivity": {"r²SCAN+rVV10": 29.5, "PBEsol": 31.3, "LDA": 26.2}, "optical_permittivity_along_a_b_c": {"PBEsol on the r²SCAN+rVV10 structure": [6.27, 5.8, 5.34], "PBEsol": [6.25, 5.78, 5.35], "LDA": [6.27, 5.82, 5.36]}, "along a (the most polarisable axis in PBEsol)": {"static_permittivity's_numerical_range": {"r²SCAN+rVV10": [36.5, 37.4], "PBEsol": [38.9, 40.0], "LDA": [31.2, 31.7]}, "permittivity_between_fields_of_±1_MV_per_cm": {"r²SCAN+rVV10": 36.8, "PBEsol": 39.1, "LDA": 31.2}, "polarisation_gained_in_each_field_uC_per_cm2": {"r²SCAN+rVV10": [3.17, 3.17], "PBEsol": [3.38, 3.38], "LDA": [2.68, 2.68]}, "energy_stored_in_each_field_J_per_cm3": {"r²SCAN+rVV10": [1.58, 1.58], "PBEsol": [1.68, 1.68], "LDA": [1.33, 1.33]}}, "soft_mode_along_a_b_c_per_cm": {"r²SCAN+rVV10": [254, 295, 231], "PBEsol": [243, 290, 224], "LDA": [254, 301, 246]}, "its_share_of_the_ions'_permittivity": {"r²SCAN+rVV10": [0.25, 0.35, 0.18], "PBEsol": [0.26, 0.29, 0.16], "LDA": [0.25, 0.22, 0.13]}, "the_cell's_lowest_and_highest_optical_vibration_per_cm": {"PBEsol": [50, 887]}, "gap_eV": {"r²SCAN+rVV10": 2.82, "PBEsol": 2.39, "LDA": 2.54, "HSE06": 3.97, "dielectric-dependent hybrid": 3.99}, "dielectric-dependent_hybrid's_share_of_exact_exchange": 0.172, "space_group": {"r²SCAN+rVV10": "Cm, with a polar distortion", "PBEsol": "Cm, with a polar distortion", "LDA": "Cm, with a polar distortion"}, "a_b_c_A": {"r²SCAN+rVV10": [3.618, 3.761, 9.94], "PBEsol": [3.622, 3.761, 9.958], "LDA": [3.58, 3.722, 9.881]}, "angles_deg": {"r²SCAN+rVV10": [89.8, 90.0, 90.0], "PBEsol": [90.0, 90.0, 90.0], "LDA": [90.0, 90.0, 90.0]}, "volume_per_formula_unit_A3": {"r²SCAN+rVV10": 33.81, "PBEsol": 33.91, "LDA": 32.92}, "mean_polar_shift_of_Ti_along_a_b_c_A": {"r²SCAN+rVV10": [0.0, -0.029, 0.019], "PBEsol": [0.0, -0.024, 0.018], "LDA": [0.0, -0.034, 0.023]}, "polarisation_of_the_ions'_shifts_by_formal_charges_uC_per_cm2": {"r²SCAN+rVV10": 13.3, "PBEsol": 13.1, "LDA": 13.9}, "what_explains_them_in_r²SCAN+rVV10": {"by_element": {"Ti": {"mean_bond_A": 1.93, "shortest_bond_A": 1.798, "coordination": 5.7, "largest_shift_A": 0.18, "mean_PBEsol_born_charge_along_a_b_c_e": [6.81, 5.93, 4.83]}, "Sc": {"mean_bond_A": 2.093, "shortest_bond_A": 1.964, "coordination": 5.5, "largest_shift_A": 0.17, "mean_PBEsol_born_charge_along_a_b_c_e": [3.48, 3.83, 5.2]}, "P": {"mean_bond_A": 1.638, "shortest_bond_A": 1.589, "coordination": 4.7, "largest_shift_A": 0.36, "mean_PBEsol_born_charge_along_a_b_c_e": [4.05, 5.5, 4.67]}, "O": {"largest_shift_A": 0.66, "mean_PBEsol_born_charge_along_a_b_c_e": [-3.02, -2.81, -2.43]}}, "framework's_bonds": {"ideal": 48, "lost": 1, "new": 0}, "valence_edge": {"over_the_mean_potential_at_the_oxygen_cores_eV": 122.47, "elements'_shares": {"O": 0.94, "Ti": 0.06}}, "conduction_edge": {"over_the_mean_potential_at_the_oxygen_cores_eV": 125.29, "elements'_shares": {"Ti": 0.96}}}, "changes": {"from": "anatase TiO₂, stress-free", "1000 over the mean static permittivity": {"r²SCAN+rVV10": 12.9, "PBEsol": 12.7, "LDA": 15.8, "methods_agree_on_the_sign": "yes"}, "the permittivity between fields of ±1 MV/cm along the most polarisable axis": {"r²SCAN+rVV10": -20.5, "PBEsol": -23.5, "LDA": -21.9, "methods_agree_on_the_sign": "yes"}, "the gap, in eV": {"r²SCAN+rVV10": 0.27, "PBEsol": 0.25, "LDA": 0.43, "HSE06": 0.28, "dielectric-dependent hybrid": 0.49, "methods_agree_on_the_sign": "yes"}}, "r²SCAN+rVV10_structure": {"cell_A": [[3.618, 3.761, 0.006], [3.618, -3.761, -0.006], [0.0, -0.015, -9.94]], "fractional_positions": {"Ti": "0.9793 0.5115 0.4940; 0.4885 0.0207 0.4940; 0.2422 0.2718 0.2584; 0.2610 0.7390 0.7450; 0.7737 0.2263 0.7504; 0.7282 0.7578 0.2584", "Sc": "0.0221 0.9779 0.9996", "P": "0.5159 0.4841 0.9685", "O": "0.9464 0.4851 0.3000; 0.0301 0.4692 0.6995; 0.0205 0.9795 0.7892; 0.5149 0.0536 0.3000; 0.3257 0.2877 0.0442; 0.2053 0.2361 0.4541; 0.5308 0.9699 0.6995; 0.0025 0.9975 0.1965; 0.2510 0.7490 0.5417; 0.2879 0.7121 0.9473; 0.5177 0.4823 0.8056; 0.6947 0.3053 0.5546; 0.7123 0.6743 0.0442; 0.7639 0.7947 0.4541; 0.7497 0.2503 0.9460; 0.4354 0.5646 0.2552"}}, "notes_on_the_results": {"doubts": ["In PBEsol the cell is polar, so its permittivity may be a frozen ferroelectric's, and far from that at room temperature."]}, "run_times": ["a search with the learned potential PET-MAD (24 atoms): 156 s on 16 vCPUs (Intel Xeon).", "PBEsol relaxation in VASP, 3 runs (24 atoms): 200 to 331 s each on 16 vCPUs (AMD EPYC).", "PBEsol forces on displaced atoms in VASP, 4 runs (24 atoms): 739 to 1,281 s each on 16 vCPUs (AMD EPYC).", "r²SCAN+rVV10 relaxation in VASP, 2 runs (24 atoms): 541 to 1,233 s each on 16 vCPUs (AMD EPYC).", "PBEsol permittivity and Born charges by perturbation theory in VASP, 2 runs (24 atoms): 542 to 574 s each on 16 vCPUs (AMD EPYC, Intel Xeon).", "r²SCAN+rVV10 forces on displaced atoms in VASP, 2 runs (24 atoms): 852 to 932 s each on 16 vCPUs (Intel Xeon).", "r²SCAN+rVV10 relaxation under constant forces in VASP (24 atoms): 798 s on 16 vCPUs (AMD EPYC).", "r²SCAN+rVV10 levels on a fine mesh in VASP (24 atoms): 545 s on 16 vCPUs (Intel Xeon).", "PBEsol relaxation under constant forces in VASP (24 atoms): 216 s on 16 vCPUs (AMD EPYC).", "PBEsol levels on a fine mesh in VASP, 2 runs (24 atoms): 358 to 438 s each on 16 vCPUs (AMD EPYC).", "LDA relaxation in VASP (24 atoms): 382 s on 16 vCPUs (AMD EPYC).", "LDA forces on displaced atoms in VASP, 2 runs (24 atoms): 222 to 438 s each on 16 vCPUs (AMD EPYC, Intel Xeon).", "LDA permittivity and Born charges by perturbation theory in VASP (24 atoms): 577 s on 16 vCPUs (AMD EPYC).", "LDA relaxation under constant forces in VASP (24 atoms): 169 s on 16 vCPUs (AMD EPYC).", "LDA levels on a fine mesh in VASP (24 atoms): 288 s on 16 vCPUs (AMD EPYC).", "HSE06 single point in VASP (24 atoms): 641 s on 32 vCPUs (AMD EPYC).", "dielectric-dependent hybrid single point in VASP (24 atoms): 618 s on 32 vCPUs (AMD EPYC)."]}